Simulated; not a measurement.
{"formula": "NaCuCrCl6", "space_group": "C2", "property": "orbital make-up of the electronic states", "method": {"name": "r²SCAN+U (U = 3 eV on Cu and 1 eV on Cr), with Löwdin's projections of the states", "program": "our DFT code", "known_error": "In our tests on eleven compounds of Cr to Ni, VASP's U, which acts on other orbitals than our DFT code's, gave the d states 1 to 9 points more of the valence edge, in one made the lowest empty state another band's, and moved the d states' centre up by up to 0.4 eV and the anion's p down by up to 0.6 in the five where those were compared, while another choice of orbitals often changes a share by 10 to 60% of itself."}, "notes": ["Our DFT code projects the states on free atoms' orbitals, made orthogonal by Löwdin's method, and our own script averages over energy, so counts and shares are approximate.", "A shell's centre is the mean energy of the middle 80% of its filled states, over all its element's atoms, and its marks are the means around their 10% and 90% points. Its count includes its share of the bonds, so a formally empty shell has one too.", "Energies are from the valence-band top, and states are counted down to −12 eV, or −17 for Cr 3d and Cl 3p. A shell may have gaps between its marks, so its centre is a mean and needn't be a level. Weight in a distant band can pull a mark far out, and the centre too.", "The U lowers the filled states of the shell that it acts on and raises the empty ones, so these figures depend on its size.", "The shares of the highest filled and the lowest empty state are means over any states that are degenerate with them. Those within 0.3 eV can differ, since a flatter band nearby can outweigh that state.", "The rest of the states lies in shells that aren't named, such as most elements' outer s, or in no orbital, as between the atoms. Most metals' empty p shells aren't projected on, so their neighbours' counts and shares take in part of that weight.", "The remaining notes are on the crystal's structure and ground state.", "In our tests on five chlorides and bromides, the gap in r²SCAN with a U was up to 1.5 eV too narrow.", "r²SCAN+U can choose the wrong magnetic order, or give one to a crystal that really has none.", "With a U, an order of the d orbitals can distort a crystal far more than it really does."], "caution": "The crystal's structure or ground state is in some doubt; see the notes after the results.", "values": {"filled_shells": {"Cu 3d": {"electrons_per_atom": 9.3, "centre_eV": -3.49, "lower_mark_eV": -5.0, "upper_mark_eV": -1.6}, "Cr 3d": {"electrons_per_atom": 4.4, "centre_eV": -2.23, "lower_mark_eV": -5.0, "upper_mark_eV": -0.5}, "Cl 3p": {"electrons_per_atom": 5.5, "centre_eV": -2.08, "lower_mark_eV": -4.0, "upper_mark_eV": -0.5}}, "shares_within_0.3_eV_of_the_valence_band_top_percent": {"Cl 3p": 74, "Cu 3d": 13, "Cr 3d": 12, "the rest": 1}, "shares_within_0.3_eV_of_the_conduction_band_bottom_percent": {"Cu 3d": 56, "Cl 3p": 40, "Cr 3d": 1, "the rest": 3}, "shares_of_the_highest_filled_state_percent": {"Cl 3p": 73, "Cu 3d": 17, "Cr 3d": 9, "the rest": 1}, "shares_of_the_lowest_empty_state_percent": {"Cu 3d": 57, "Cl 3p": 38, "Cr 3d": 2, "the rest": 3}}, "structure": {"cell": {"a": 6.37, "b": 10.42, "c": 6.136, "beta": 92.88}, "sites": [["Na", "2a", 0, 0, 0], ["Cu", "2b", 0, 0.6696, 0.5], ["Cr", "2b", 0, 0.3328, 0.5], ["Cl", "4c", 0.1318, 0.5046, 0.7236], ["Cl", "4c", 0.1626, 0.1865, 0.7364], ["Cl", "4c", 0.189, 0.8249, 0.7014]], "relaxed_in": "r²SCAN+U (U = 3 eV on Cu and 1 eV on Cr)", "starting_structure": "a calculated one from the Alexandria database"}, "ground_state": {"method": "r²SCAN+U", "program": "our DFT code", "energy_above_hull_meV_per_atom": 27, "magnetic_order": "antiferromagnetic"}, "notes_on_the_results": {"notes": ["The remaining notes are on the crystal's structure and ground state.", "The crystal's relaxation began in space group P312 with 9 atoms in the primitive cell, and didn't keep that symmetry.", "The electrons with a U may settle in several states, and this is the lowest that a search found in this cell."]}, "run_times": {"this_property": ["Our DFT code, r²SCAN+U single point with density of states (18 atoms, 48 k-points, 486-point k-mesh for the density of states, spin-polarised): 3.4 min on 16 vCPUs (Intel Xeon)."]}}